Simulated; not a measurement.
{"formula": "Dy6FeSb2", "space_group": "P-62m", "property": "optical response and colour of a metal", "method": {"name": "r²SCAN+rVV10", "program": "our DFT code", "known_error": "In our tests on 21 metals, its reflectance near 633 nm missed the measured one by 4 percentage points in the median, but by 19 to 28 in copper, TiN and AuAl₂, and in an earlier test by 38 in VN."}, "notes": ["The spectrum is that of independent particles, without local fields or spin–orbit coupling. The free electrons' damping isn't calculated, but taken as 0.1 eV. The transitions between bands are smeared by 0.1 eV, and their lifetimes, which would smooth peaks and dips, are left out.", "A reflectance is a flat surface's at normal incidence, and the colour is that of its mirror reflection in daylight. They and ε are means over polarisations. The film is free-standing and has that mean ε, and the sunlight is AM1.5G. The sphere is far smaller than the wavelength, and a value for a range is a mean over photon energy. The dip is the lowest clear local minimum from 390 to 750 nm, and its place is only rough.", "These are the figures of the magnetic order that is given, and can change much with that order. The plasma energy and colour can be far off if the moments are false. The 4f electrons of Dy are held in the core, so every transition from or to them is missing.", "The lowest plasmon is taken as the first energy at which ε₁ rises through zero with an ε₂ under 2, or under 5 if that zero is sharp. The strongest peak of energy loss can lie far higher. Over 8 eV ε₁ often grazes zero, so the plasmon can be many eV wide, and another zero could have counted. Its energy hasn't been tested against measurement.", "The remaining notes are on the crystal's structure and ground state.", "Dy is calculated as trivalent, with its 4f electrons held in the core, so their moment and levels are left out. Its PAW file is pslibrary's, regenerated with an added f projector that was set by agreement with VASP.", "r²SCAN puts the magnetic metals Cr, Fe and Co too low in energy beside many of their compounds, so one that has been made can seem unstable, most of all where that element is among its competing phases.", "The ground state's values with spin–orbit coupling are our DFT code's without it, plus the changes that VASP finds in r²SCAN, since our DFT code can't add it with our PAW files that hold 4f electrons in the core.", "r²SCAN+rVV10 can give a metal moments that are too large, or that the real one lacks, and can choose the wrong order."], "caution": "The crystal's structure or ground state is in some doubt; see the notes after the results.", "values": {"unscreened_plasma_energy_of_free_electrons_eV": 2.03, "least_unscreened_plasma_energy_over_polarisations_eV": 1.87, "polarisation_of_plasmon_and_onset": "along c", "lowest_plasmon_eV": 14.39, "interband_onset_eV": null, "reflectance_percent": {"450 nm": 36, "550 nm": 40, "633 nm": 45, "650 nm": 46}, "permittivity_at_633_nm": {"ε1": 0.91, "ε2": 13}, "dip_in_reflectance": {"wavelength_nm": 460, "reflectance_percent": 35}, "interband_ε2": {"0.5 eV": 46, "0.75 eV": 36, "1 eV": 31, "1.25 eV": 26, "1.5 eV": 19, "2 eV": 12, "3 eV": 12, "5 eV": 8.5}, "colour_CIELAB": {"L*": 70, "a*": 2, "b*": 5, "C*": 5}, "sunlight_absorbed_by_an_opaque_piece_percent": 51, "daylight_through_a_10_nm_film_percent": 37, "width_of_hyperbolic_range_eV": 0.0, "absorption_of_a_small_sphere_in_water_um2_per_um3": {"400 to 700 nm": 17, "700 to 1350 nm": 6.9}, "mean_interband_ε2_from_800_to_2500_nm": 30}, "structure": {"cell": {"a": 8.176, "c": 4.123}, "sites": [["Dy", "3f", 0.4035, 0, 0], ["Dy", "3g", 0.7623, 0, 0.5], ["Fe", "1a", 0, 0, 0], ["Sb", "2d", "1/3", "2/3", 0.5]], "relaxed_in": "r²SCAN+rVV10", "starting_structure": "a measured one from the Crystallography Open Database"}, "ground_state": {"method": "r²SCAN+rVV10", "program": "our DFT code", "energy_above_hull_meV_per_atom": 20, "magnetic_order_without_4f_moments": "ferrimagnetic", "kind_of_order_is_decided_in_this_method": false}, "notes_on_the_results": {"notes": ["The free electrons' plasma energy is 2.03 eV (1.9 across c and 2.3 along c). The plasmon is given for light polarised along c, where the crystal conducts best. That polarisation's ε₁ first rises through zero at 0.37 eV, but with an ε₂ of 45 that is too damped to count as a plasmon. The lowest zero that is sharp, or has little loss, is the plasmon at 14.39 eV.", "Up to 8 eV, the mean ε₂ of the transitions between bands has a local peak of 12 at 3.1 eV. For light polarised along c, the ε₂ of the transitions between bands is already over 1 at 0.3 eV, the lowest energy that is looked at, so no onset is given. A clear window, in which it stays under 1 just above the plasmon, is looked for only where the plasmon lies under 5 eV.", "At 633 nm, depending on the polarisation, it reflects 48% across c and 39% along c, a contrast of 8 points by the unrounded values.", "Between 0.5 and 5 eV, a small sphere of it in water absorbs with its most prominent peak at 2.56 eV, where its cross-section for each volume is 20 μm² per μm³ and ε is 2.3 + 10i for the polarisation that absorbs most. By 5 eV that cross-section has risen further, to 60. The sphere's plasmon needs ε₁ near −3.5 and a small ε₂.", "From 4.49 eV to 4.84 eV, ε₁ is negative for one polarisation and positive for another, and that is the widest of several such stretches. But to count as hyperbolic it has to be larger in size than ε₂ in both, and no such range is 0.05 eV wide. Within that stretch it comes nearest at 4.64 eV, where ε is −2.2 + 11i across c and 0.75 + 9.1i along c.", "The remaining notes are on the crystal's structure and ground state.", "The magnetic order is undecided, since the lowest states are too close to rank with confidence.", "Its lanthanide's own metal may have a lower magnetic order or stacking than we have counted, which could raise the energy above the hull slightly."]}, "run_times": {"this_property": ["Our DFT code, r²SCAN+rVV10 single point with independent-particle optics (9 atoms, 576 k-points, 101 empty bands, spin-polarised): 25 min on 16 vCPUs (AMD EPYC)."]}}